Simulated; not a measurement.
{"formula": "C16H10AgClN2O4", "space_group": "Pc", "property": "surface energy and band edges", "of": {"face": "(0 0 1)", "terminations": ["O (out of HO), with ClO at 1.25 Å, O at 1.42 Å, O at 2.36 Å, Ag at 2.48 Å, H at 3.53 Å, H at 3.95 Å, H at 4.13 Å, CN (out of CHN) at 4.47 Å, C at 4.77 Å, C at 4.88 Å, C2H at 5.62 Å, C at 5.73 Å, C at 5.96 Å, HO at 6.08 Å and CN at 6.72 Å beneath it as cut", "H, with H (out of CHN) at 0.23 Å, C at 0.83 Å, C at 0.95 Å, H at 1.69 Å, C at 1.78 Å, C at 1.99 Å, H at 2.11 Å, C2H at 2.93 Å, 2 C at 3.87 Å, CN at 4.05 Å, H (out of HO) at 4.71 Å and C at 4.80 Å beneath it as cut"]}, "method": {"name": "r²SCAN+rVV10 on a slab", "program": "dft"}, "notes": ["The cut isn't flat, but goes round some atoms.", "The cut breaks 1.8 Ag–N (2.23 Å) bonds per nm², for the two new faces together.", "The slab's two sides differ, so its energy and stress are their means, and any pair of numbers is in the order of the terminations.", "The slab is bare and stoichiometric. A learned potential (PET-OMat) chose its cut.", "The remaining notes are on the crystal's structure and ground state.", "r²SCAN+rVV10 puts Cu's and Ag's filled d levels too high, so such a compound's gap is typically 0.6 to 1.1 eV too narrow, and can close."], "caution": "Some of these results are doubtful; see the notes after them.", "values": {"mean_surface_energy_J_per_m2": null, "ionisation_energy_eV": null, "electron_affinity_eV": null}, "structure": {"cell": {"a": 10.566, "b": 5.348, "c": 13.404, "beta": 114.4}, "sites": [["Ag", "2a", -0.0028, 0.2005, -0.004], ["C", "2a", 0.083, 0.1431, 0.2394], ["C", "2a", 0.0957, 0.0141, 0.3331], ["C", "2a", 0.4632, 0.0365, 0.885], ["C", "2a", 0.4906, 0.1494, 0.4627], ["C", "2a", 0.5528, 0.4587, 0.1302], ["C", "2a", 0.5645, 0.2139, 0.8942], ["C", "2a", 0.5822, 0.2785, 0.2103], ["C", "2a", 0.6215, 0.1685, 0.5514], ["C", "2a", 0.6503, 0.3564, 0.6367], ["C", "2a", 0.6942, 0.1968, 0.9796], ["C", "2a", 0.7122, 0.2739, 0.2991], ["C", "2a", 0.7261, -0.0033, 0.557], ["C", "2a", 0.7795, 0.3557, 0.7293], ["C", "2a", 0.8098, 0.454, 0.3081], ["C", "2a", 0.8611, 0.0099, 0.648], ["C", "2a", 0.8813, 0.1663, 0.7383], ["O", "2a", 0.0567, 0.3464, 0.5822], ["O", "2a", 0.2142, 0.4564, 0.5055], ["O", "2a", 0.238, 0.0663, 0.5968], ["O", "2a", 0.2907, 0.4434, 0.6989], ["N", "2a", 0.9665, 0.1327, 0.1484], ["N", "2a", 0.9961, 0.139, 0.8325], ["H", "2a", 0.1669, 0.258, 0.2382], ["H", "2a", 0.1866, 0.034, 0.4095], ["H", "2a", 0.3624, 0.0485, 0.8167], ["H", "2a", 0.4091, 0.2802, 0.4554], ["H", "2a", 0.4526, 0.4534, 0.0614], ["H", "2a", 0.5044, 0.139, 0.2028], ["H", "2a", 0.5403, 0.3646, 0.8353], ["H", "2a", 0.737, 0.1279, 0.3603], ["H", "2a", 0.771, 0.3405, 0.9894], ["H", "2a", 0.9123, 0.443, 0.3749], ["Cl", "2a", 0.2015, 0.3289, 0.5966]], "relaxed_in": "r²SCAN+rVV10", "starting_structure": "a measured one from the Crystallography Open Database", "slab": {"atoms": 136, "thickness_A": 24.4, "surface_cell": {"a": 5.35, "b": 10.57, "gamma": 90.0}}}, "ground_state": {"method": "r²SCAN+rVV10", "program": "dft", "energy_above_hull_meV_per_atom": 489, "magnetic_order": "none"}, "notes_on_the_results": {"notes": ["As cut, the slab seems to have an electric field inside, from a polar cut or from charge that passes between its sides, and it wasn't relaxed. Another termination of this face needn't have one. Such a field tilts a slab's levels, and makes its energy depend on its thickness. So its figures are unreliable, and none is given as a value.", "The remaining notes are on the crystal's structure and ground state.", "The crystal's relaxation moved far from the starting structure.", "Its volume ends 6% smaller than in the measured structure from which it began. The calculation leaves out thermal and zero-point expansion."], "on_the_method": {"known_error": "None applies, since it gives no value."}}, "run_times": {"this_property": ["The learned potential PET-OMat, first guess at the structure, which DFT may not use (68 atoms): 32 s on 4 vCPUs (AMD EPYC).", "The learned potential PET-OMat, screening and relaxations of candidate slabs, 9 runs: from 11 s (at most 128 atoms) to 17 min (at most 200 atoms, 6 faces) on 16 vCPUs (AMD EPYC), summing to 47 min.", "r²SCAN+rVV10 single point, 23 runs: from 19 s (68 atoms, 16 k-points) to 17 min (204 atoms, 55 k-points, cell with vacuum) on 16 vCPUs (Intel Xeon), summing to 90 min.", "r²SCAN+rVV10 relaxation in a fixed cell, 4 runs (cell with vacuum): from 97 s (136 atoms, 3 k-points, 14 steps) to 8.8 min (204 atoms, 3 k-points, 20 steps) on 16 vCPUs (Intel Xeon), summing to 23 min.", "r²SCAN+rVV10 single point with band energies, 4 runs: from 9 s (68 atoms, 12 k-points, bands at 1 k-point) to 11 min (204 atoms, 4 k-points, bands at 14 k-points, cell with vacuum) on 16 vCPUs, summing to 16 min.", "HSE06 single point with band energies (68 atoms, 18 k-points, bands at 1 k-point): 2.0 min on 32 vCPUs (Intel Xeon).", "HSE06 single point, 2 runs (136 atoms, cell with vacuum): 3.0 min (2 k-points) and 4.1 min (3 k-points) on 16 vCPUs (Intel Xeon).", "Together these used 50 vCPU-hours.", "These runs were for 6 cuts of its faces together."]}}